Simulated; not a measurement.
{"formula": "Ba2Pt4GaSb3", "space_group": "P-4m2", "property": "relaxed structure and formation energy", "method": {"name": "r²SCAN", "program": "our DFT code", "known_error": "On compounds other than oxides and halides in our tests, it missed measured formation enthalpies by 0.06 eV per atom and volumes by 1.6% on average. Its competing phases and elements may have used any of our builds. Put on one zero, their energies agreed within 0.13 meV per atom in nine of ten, but about one magnetic run in fifty ended in another state."}, "notes": ["A learned potential took the relaxation's first steps, and DFT finished it. No distortion of lower symmetry was looked for, except any that an order of spins or orbitals brings, so the crystal may be unstable against one.", "The values with spin–orbit coupling rest on a further run, with no atom moved. All the others leave it out. In our tests on six compounds, our DFT code and VASP differed by 0.01 eV per atom on average in the coupling's effect on the formation energy.", "The hull is built from a list of measured and predicted phases of these elements, in the same method. Most of those were relaxed by a learned potential and then loosely by DFT, which in a few left the potential's cell as it was.", "In our tests the cohesive energies of 22 transition metals missed by 0.4 eV per atom on average, and a compound carries its elements' errors in proportion.", "The states at the Fermi level are averaged over about 0.1 eV.", "A label such as Pt1 counts that element's sites, in the structure's order.", "Our list of phases has no other structure of this formula, so none was compared."], "structure": {"cell": {"a": 4.706, "c": 10.607}, "sites": [["Ba", "2g", 0, 0.5, 0.2508], ["Pt", "1a", 0, 0, 0], ["Pt", "1b", 0.5, 0.5, 0], ["Pt", "2g", 0, 0.5, 0.6152], ["Ga", "1c", 0.5, 0.5, 0.5], ["Sb", "1d", 0, 0, 0.5], ["Sb", "2g", 0, 0.5, 0.8741]], "relaxed_in": "r²SCAN", "before_relaxation": {"source": "a calculated one from the Alexandria database", "space_group": "P-4m2", "cell": {"a": 4.738, "c": 10.691}, "sites": [["Ba", "2g", 0, 0.5, 0.2499], ["Pt", "1a", 0, 0, 0], ["Pt", "1b", 0.5, 0.5, 0], ["Pt", "2g", 0, 0.5, 0.6166], ["Ga", "1c", 0.5, 0.5, 0.5], ["Sb", "1d", 0, 0, 0.5], ["Sb", "2g", 0, 0.5, 0.8735]]}}, "values": {"formation_energy_eV_per_atom": -0.893, "energy_above_hull_meV_per_atom": 25, "cohesive_energy_eV_per_atom": 4.62, "band_gap_eV": 0.0, "states_at_fermi_level_per_eV_per_atom": 0.55, "unenhanced_sommerfeld_coefficient_mJ_per_K2_per_mol_of_atoms": 1.31, "density_g_per_cm3": 10.53, "volume_Å3_per_atom": 23.49, "magnetic_order": "none", "formation_energy_with_spin_orbit_eV_per_atom": -0.862, "band_gap_with_spin_orbit_eV": 0.0, "states_at_fermi_level_with_spin_orbit_per_eV_per_atom": 0.53, "dimensions_of_bonding": 3, "is_polar": false, "nearest_neighbours_Å": {"Pt–Ga": 2.65, "Pt–Sb": 2.65, "Ba–Ga": 3.54}, "neighbours": {"Ba": "2 Ga at 3.54 Å, 6 Sb (2 at 3.54 and 4 at 3.58 Å) and 9 Pt (4 at 3.55, 4 at 3.62 and 1 at 3.87 Å) [1 more Sb at 4.00 Å]", "Pt1 and Pt2": "4 Sb at 2.71 Å, 4 Pt at 3.33 Å and 4 Ba at 3.55 Å", "Pt3": "2 Ga at 2.65 Å, 3 Sb (2 at 2.65 and 1 at 2.75 Å) and 5 Ba (4 at 3.62 and 1 at 3.87 Å)", "Ga": "4 Pt at 2.65 Å, 4 Sb at 3.33 Å and 4 Ba at 3.54 Å", "Sb1": "4 Pt at 2.65 Å, 4 Ga at 3.33 Å and 4 Ba at 3.54 Å", "Sb2": "5 Pt (4 at 2.71 and 1 at 2.75 Å) and 4 Ba at 3.58 Å [1 more Ba at 4.00 Å]"}, "lowest_mixture_of_other_formulas": [{"formula": "BaPt2Sb2", "space_group": "C2/m", "share_of_atoms": 0.5, "formation_energy_eV_per_atom": -0.897, "structure_is_from": "our own calculations"}, {"formula": "BaPtSb", "space_group": "P-6m2", "share_of_atoms": 0.3, "formation_energy_eV_per_atom": -1.094, "structure_is_from": "the Materials Project"}, {"formula": "PtGa", "space_group": "P6_3/mmc", "share_of_atoms": 0.2, "formation_energy_eV_per_atom": -0.708, "structure_is_from": "Alexandria"}], "energy_above_that_mixture_meV_per_atom": 25}, "notes_on_the_results": {"notes": ["The formation energy is relative to bcc Ba, fcc Pt, α-Ga and rhombohedral Sb.", "No lower state came from starting with parallel or opposed spins."]}, "run_times": {"relaxation_and_ground_state": ["The learned potential PET-MAD, first guess at the structure, which DFT may not use (10 atoms): 17 s on 4 vCPUs (AMD EPYC).", "Our DFT code, r²SCAN single point, 8 runs: from 15 s (10 atoms, 128 k-points, light settings) to 71 s (20 atoms, 64 k-points, spin-polarised, light settings) on 4 vCPUs, summing to 4.3 min.", "Our DFT code, r²SCAN single point, 2 runs (20 atoms, 64 k-points, spin-polarised, light settings): 17 to 27 s each on 16 vCPUs (AMD EPYC).", "Our DFT code, r²SCAN relaxation, 2 runs (10 atoms): 12 s (192 k-points, 5 steps) and 15 s (384 k-points, 4 steps) on 16 vCPUs (AMD EPYC).", "Our DFT code, r²SCAN single point with band energies (10 atoms, 196 k-points, bands at 121 k-points): 18 s on 16 vCPUs (AMD EPYC).", "Our DFT code, r²SCAN single point with density of states (10 atoms, 72 k-points, 576-point k-mesh for the density of states): 47 s on 4 vCPUs (Intel Xeon).", "Our DFT code, r²SCAN+SOC single point with density of states (10 atoms, 72 k-points, 576-point k-mesh for the density of states): 45 s on 16 vCPUs (AMD EPYC).", "Together these used 57 vCPU-minutes."]}}